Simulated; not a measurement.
{"material": "amorphous Hf₂Si₂O₅N₂", "defect": "interstitial Li", "method": "These results are calculated by density functional theory, in the hybrid HSE06 unless a key names another functional. The film is modelled by 6 periodic cells, with no surface, which were chosen from 12 for a low energy, a wide gap and few dangling bonds. First the learned potential PET-MAD-S 1.6 quenched them from the melt at about 70 K/ps, with springs to keep hot anions from pairing. r²SCAN then aged each by keeping whichever of over 100 local disturbances lowered it, and r²SCAN+rVV10 relaxed it to zero stress. Plain r²SCAN then relaxed its atoms once more. Each site is a random hollow of a cell. The film only relaxes about the defect, and isn't melted or annealed with it, so an impurity that was there during growth may be bonded otherwise. The search can move the defect by a bond or more, and to another place at each charge. Our plane-wave PAW DFT code relaxed each charge at fixed volume and spin, first in r²SCAN (500 eV) from distorted starts and from the neighbouring charges' structures, and then in HSE06 (450 eV) from the best of those, at Γ. Spin–orbit coupling and zero-point motion are left out. Charged cells have Kumagai and Oba's correction, and vertical levels that of Gake et al., both in our own code, with the film's dielectric constants from perturbation theory in r²SCAN, at Γ in one to three of its cells.", "known_error": "In our tests, mostly on vacancies, H and main-group guests in oxides and nitrides, a site's thermodynamic level in HSE06 moved by 0.05 eV in VASP at the same structures (root mean square), by 0.2 in a cell four times as large, and by 0.2 with 60% more starts, which moved a mean of six sites by 0.1. Most hardly moved, and a few by 1 eV or more. Those starts moved HSE06's vertical levels by 0.4 eV, and formation energies in both HSE06 and r²SCAN by 0.2, apart from two sites in Si₃N₄. Where we compared them, HSE06's gaps of such cells lay from about 1.5 eV under measured ones (SiO₂ and AlN) to about 1 over (Nb₂O₅), so whether a level near an edge is in a real film's gap isn't settled.", "check_against_measurements": "We found no measured level of an identified defect in an amorphous nitride. In HSE06, eleven vertical levels in amorphous oxides were 0.9 eV from measured absorption, photoemission and detrapping energies (root mean square), which misses our bar of 0.6, though an absorption also has the attraction that these leave out. The error in a change was 1.2 eV, against 2.1 for predicting none. HSE06's thermodynamic levels in two silicate glasses failed against redox potentials in melts: under 80% of pairs were in order, and changes were worse than predicting none. A melt compensates each charge and these cells don't, and the errors follow the defect's charge, by about 1 eV for each unit.", "definitions": "A level is the Fermi level at which two relaxed charges are equal in energy, whatever barrier lies between them. A vertical level keeps the atoms of its first charge, and has no attraction between electron and hole. Each method's edges are its own highest filled and lowest empty levels of the same cell with nothing added. They can be tail states, and they and the film's own traps can lie on the miscoordinated atoms that a fast quench leaves. U is the level at which a charge gains an electron less that at which it loses one. It is given only at sites where every carrier is on or beside the defect, and the spin on the Li changes in both steps with no bond between anions made or broken, so its mean needn't be the difference of the mean levels. A carrier counts as spread if under about half of it lies in a sphere of 15 atoms' volume. So small a cell can't hold a shallow, hydrogen-like state. A state with no unpaired electron is spin-restricted. Each method has its own state of each charge, which is the lowest that it found, except that one with a spread carrier has to be 0.7 eV lower to count, and one with a carrier trapped elsewhere 0.5 eV. Charges that weren't tried can be lower, as the film itself can trap further carriers. A bond is any contact within 0.45 Å of the covalent radii's sum that no third atom bridges at over 80°. Formation energies have the Fermi level at the method's own valence edge, and exchange atoms with bcc Li. They leave out what the glass itself gained, where undoing the defect shows a gain. If the Li held all the change, its formal valence would be the charge.", "charges_tried": ["+1", "0"], "sites": 6, "levels": [{"charges": "+1/0", "above_valence_edge_in_hse06_ev": {"mean": 3.56, "standard_deviation": 0.24, "sites": 6}, "below_conduction_edge_in_hse06_ev": {"mean": 0.82, "standard_deviation": 0.08, "sites": 6}, "above_valence_edge_by_site_in_hse06_ev": [3.86, 3.25, 3.44, 3.62, 3.79, 3.4], "above_valence_edge_in_r2scan_ev": {"mean": 2.9, "standard_deviation": 0.24, "sites": 6}, "notes_on_hse06": ["At all 6 sites a carrier lies mainly on the film's atoms beyond the defect's first neighbours at charge 0, in a trap that the film has anyway or that the defect made."]}], "states_in_hse06": [{"charge": "+1", "sites_where_it_is_the_lowest_of_the_charges_tried_somewhere_in_the_gap": 6, "sites_by_unpaired_electrons": {"0": 6}, "bonds_of_the_added_Li": {"O": {"mean_number": 3.2, "mean_length_angstrom": 2.04}, "N": {"mean_number": 0.7, "mean_length_angstrom": 2.12}}, "formation_energy_in_r2scan_ev": {"mean": -3.47, "standard_deviation": 0.45, "sites": 6}}, {"charge": "0", "sites_by_where_its_carriers_lie": {"some trapped elsewhere in the film": 6}, "sites_where_it_is_the_lowest_of_the_charges_tried_somewhere_in_the_gap": 6, "sites_by_unpaired_electrons": {"1": 6}, "sites_by_element_with_most_spin": {"Hf": 6}, "spin_on_the_added_Li_where_the_state_has_unpaired_electrons": {"mean": 0.02, "standard_deviation": 0.04, "sites": 6}, "bonds_of_the_added_Li": {"O": {"mean_number": 3.2, "mean_length_angstrom": 2.04}, "N": {"mean_number": 0.5, "mean_length_angstrom": 2.0}}, "formation_energy_in_r2scan_ev": {"mean": -0.58, "standard_deviation": 0.48, "sites": 6}}], "film": {"cells": 6, "atoms_in_a_cell": {"Hf": 20, "N": 20, "O": 50, "Si": 20}, "atoms_of_all_its_cells_by_number_of_bonds_in_r2scan": {"Hf": {"4": 2, "5": 24, "6": 61, "7": 29, "8": 3, "9": 1}, "N": {"3": 69, "4": 50, "5": 1}, "O": {"2": 114, "3": 172, "4": 14}, "Si": {"4": 116, "5": 4}}, "density_in_r2scan_rvv10_g_per_cm3": 6.23, "static_dielectric_constant_in_r2scan": 11.96, "electronic_dielectric_constant_in_r2scan": 3.82, "gap_in_hse06_ev": 4.39, "gap_in_r2scan_ev": 3.43, "cells_found_to_trap_one_hole_stably_with_nothing_added_in_hse06": "6 of 6", "level_of_that_hole_above_valence_edge_in_hse06_ev": {"mean": 0.72, "standard_deviation": 0.17, "sites": 6}, "cells_found_to_trap_one_electron_stably_with_nothing_added_in_hse06": "6 of 6", "level_of_that_electron_above_valence_edge_in_hse06_ev": {"mean": 3.81, "standard_deviation": 0.25, "sites": 6}}, "run_times": ["a batch of r²SCAN relaxations in our DFT code, 54 runs (110 to 111 atoms): 11 to 1,093 s each on 16 vCPUs (AMD EPYC).", "a batch of HSE06 relaxations in our DFT code, 25 runs (110 to 111 atoms): 49 to 765 s each on 16 vCPUs (AMD EPYC)."]}